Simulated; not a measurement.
{"formula": "Bi2CdS4", "space_group": "C2/m", "property": "an insulator's gap by self-consistent GW, the same whatever the starting functional", "method": {"name": "QSGW, starting from the crystal as relaxed in r²SCAN+rVV10", "program": "VASP 6.6.1; our DFT code", "as_run": ["QSGW, by VASP on top of our DFT code's G₀W₀, on the structure that r²SCAN+rVV10 relaxed in our DFT code, without spin–orbit coupling or phonons. Starting from HSE06, the levels and orbitals are iterated in both G and the screening."], "by_quantity": ["band gap, least direct gap: QSGW"], "in_general": "Quasiparticle self-consistent GW iterates the levels and orbitals until they reproduce themselves, so it doesn't depend on the starting functional. Its screening lacks the attraction between electrons and holes and is too weak, so its gaps were 0.55 eV wider than measured ones on average over 154 crystals (Großmann and colleagues, 2025). Spin–orbit coupling and phonons, which both narrow gaps, are left out. Our DFT code calculates the first step and VASP the further cycles. Our own scripts extrapolate the first step in plane waves and k-points, add the cycles' change, corrected for their coarse mesh, and interpolate onto denser bands."}, "notes": ["QSGW, by VASP on top of our DFT code's G₀W₀, on the structure that r²SCAN+rVV10 relaxed in our DFT code, without spin–orbit coupling or phonons. Starting from HSE06, the levels and orbitals are iterated in both G and the screening."], "structure": {"cell": {"a": 13.032, "b": 3.976, "c": 14.695, "beta": 116.31}, "sites": [["Bi", "4i", 0.2157, 0, 0.3683], ["Bi", "4i", 0.3485, 0, 0.1414], ["Cd", "2a", 0, 0, 0], ["Cd", "2c", 0, 0, 0.5], ["S", "4i", 0.0054, 0, 0.1762], ["S", "4i", 0.1761, 0, 0.6828], ["S", "4i", 0.3348, 0, 0.9573], ["S", "4i", 0.3933, 0, 0.5565]], "relaxed_in": "r²SCAN+rVV10", "starting_structure": "a calculated one from the Open Quantum Materials Database"}, "values": {"band_gap_by_QSGW_in_eV": 2.23, "least_direct_gap_by_QSGW_in_eV": 2.35}, "notes_on_the_results": {"notes": ["Band gap by QSGW: 2.23 eV, indirect, from a point near k = (0.01, 0.19, 0.01) to a point near k = (0.67, 0, 0). The least direct gap is 2.35 eV, at a point near k = (0.72, 0, −0.06). Here k is in the reciprocal axes of the conventional cell.", "Between the two edge states HSE06 gives a gap of 1.98 eV, one step of GW from it gives 2.13 and QSGW gives 2.23.", "Spin–orbit coupling narrows r²SCAN's gap by 0.46 eV, which isn't included."], "on_the_method": {"caveats": ["The numerical error is about ±0.23 eV, its largest part from the wide broadening with which the cycles were run."], "uncertainty_of_the_calculation": {"band gap": "0.23 eV"}}}, "run_times": {"this_calculation": ["Our DFT code, G₀W₀@HSE06 quasiparticle energies with their ground state (14 atoms, 5 k-points, 849 bands, 100 eV screening cutoff): 60 s on 4 vCPUs (AMD EPYC).", "Our DFT code, G₀W₀@HSE06 quasiparticle energies with their ground state (14 atoms, 24 k-points, 849 bands, 100 eV screening cutoff): 2.6 min on 16 vCPUs (Intel Xeon).", "Our DFT code, G₀W₀@r²SCAN quasiparticle energies with their ground state, 2 runs (14 atoms, 4 k-points): 18 s (849 bands, 100 eV screening cutoff) and 29 s (924 bands, 105 eV screening cutoff) on 4 vCPUs (AMD EPYC).", "Our DFT code, G₀W₀@r²SCAN quasiparticle energies with their ground state (14 atoms, 4 k-points, 1,733 bands, 165 eV screening cutoff): 22 s on 16 vCPUs (AMD EPYC).", "Our DFT code, G₀W₀@r²SCAN quasiparticle energies with their ground state (14 atoms, 4 k-points, 3,339 bands, 260 eV screening cutoff): 2.5 min on 60 vCPUs (AMD EPYC).", "Our DFT code, r²SCAN+rVV10 single point with band energies (14 atoms, 36 k-points, bands at 6 k-points): 6 s on 4 vCPUs (AMD EPYC).", "Our DFT code, r²SCAN single point (14 atoms, 36 k-points): 8 s on 4 vCPUs (AMD EPYC).", "Our DFT code, r²SCAN single point (14 atoms, 144 k-points): 6 s on 16 vCPUs (AMD EPYC).", "Our DFT code, r²SCAN single point with band energies, 2 runs (14 atoms, 36 k-points): 6 s (bands at 49 k-points) and 9 s (bands at 100 k-points) on 16 vCPUs (AMD EPYC).", "Our DFT code, r²SCAN single point with band energies, 2 runs (14 atoms, 36 k-points): 7 s (bands at 4 k-points) and 10 s (bands at 30 k-points) on 4 vCPUs (AMD EPYC).", "Our DFT code, r²SCAN+SOC single point with band energies (14 atoms, 36 k-points, with a search for the band edges over many further k-points): 13 s on 16 vCPUs (AMD EPYC)."]}}